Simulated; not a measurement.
{"material": "amorphous SiO₂/largely crystalline HfO₂ with an oxide layer of Be, at 3.6×10¹⁴ cations/cm²", "family": "thinner and thicker dipole layers between amorphous silica and largely crystalline hafnia", "design": {"dopant": "Be", "codopant": null, "share": 50, "cations": 4}, "added_cations_1e14_per_cm2": {"Be": 3.63}, "method": "Learned potentials made this structure. NEP89 quenched the two films, and PET-MAD relaxed them, and then, with every mass set to 25 u, melted the middle of the stack at 5000 K, held it at 3200 K for 4.5 ps, cooled it to 1400 K in 9 ps and then to 100 K, and relaxed it. r²SCAN at 500 eV (PAW, Γ point, dipole correction) then relaxed it for up to 12 steps, towards 0.12 eV/Å. Atoms tagged 0 stayed where the potentials put them, and those tagged 2 moved as one body. The undoped stacks' and crystalline oxides' values were calculated beforehand in the DFT code, with the same PAW files. A threshold shift is the vacuum step of a blank, which is the same stack with a layer of HfO₂, less this stack's. The blank's layer has as many cations as this one. What HSE06 adds to the blank is taken from a blank with eight. No cell was tested for whether bonds still join the silica to the hafnia.", "check_against_measurements": "At this dose the method failed its check. With La, Al and Y, mean shifts from the blank were 0.165 V off, where predicting no shift gives 0.166, though the three came out in the measured order. From the stack with no layer, which wasn't the check's zero, they were 0.05 V off. The measured values were interpolated or scaled from other doses, and the other elements and quantities are unchecked at this one. No measured shift was compared for Be.", "limits": "There is no silicon channel, gate metal or fixed charge, and the layer was put at the interface by hand. The potentials have no explicit long-range electrostatics. PET-MAD's energies favour large dipoles more than r²SCAN's do, so it probably exaggerates differences between layers. The slab's free faces can set its gap. The melt's height is fixed by an assumed volume for each oxide, which the added thickness mostly repeats.", "note": "This is one small glass. Its step scatters from glass to glass by 0.6 to 1.2 V, depending on the layer, so only the mean of many is a prediction. A state's shares are as the DFT code divides it among the atoms, and another division would give other shares.", "zero_of_the_shifts": "The blank only adds HfO₂ to HfO₂, which should shift nothing, yet its vacuum step lies 0.21 ± 0.05 V from that of the stack with no layer, for an unknown cause. So the zero of these shifts is unsure by about that much, and those from the blank were mostly more negative than the measured ones.", "threshold_shift_of_all_cells_V": {"mean": 0.007, "standard_error": 0.064, "cells": 128, "mean_from_the_stack_with_no_layer": 0.22}, "r2SCAN": {"vacuum_step_hafnia_less_silica_eV": -0.666, "slab_gap_eV": 4.056, "highest_filled_state_shares": {"Si": 0.0, "O": 0.96, "Hf": 0.04, "Be": 0.0}, "lowest_empty_state_shares": {"Si": 0.0, "O": 0.45, "Hf": 0.54, "Be": 0.01}, "threshold_shift_V": -0.345, "largest_force_left_eV_per_angstrom": 0.06, "dopants": {"Be": {"effective_coordination_number": 2.93, "oxygen_bond_angstrom": 1.561, "share_of_its_oxygens_on_Si": 0.22, "share_of_its_oxygens_on_Hf": 0.89}}, "Si_O_Si_bridges": 43, "oxygens_on_one_Si": 10, "O_O_bonds": 0}, "structure_from_the_learned_potentials": {"cell_angstrom": [10.5, 10.5, 27.0], "elements": "Si O Si Si Si O O O O Si O O Si O O O O O Si O O Si O O Si Si O Si O Si O O O O Si O O Si O Si O O O Si Si O Si Si Si O Si O O O Si O O O O O O O O Si O O O O O Si O O Hf O Hf O O O O O O Hf O O O Hf Hf O Hf O O Hf Hf Hf O O Hf O Hf O O Hf Hf Hf O Hf O O O Hf O O Hf Hf Hf O O O O O O Hf O O Hf O O O O O O O O O O Hf O O Hf Hf O O O O O Be Be O Be O O Be", "tags": "00001001110001000001110011011001110110111000011011000011100110111100100022121212221221212222211121112112212222112212212112211122222111111211111111111111", "positions_angstrom": [[8.664, 9.329, 6.278], [10.185, 8.838, 6.217], [7.684, 6.596, 6.131], [7.259, 2.282, 8.557], [7.715, 8.862, 11.678], [2.057, 10.131, 6.199], [5.978, 1.662, 7.763], [2.409, 5.929, 11.199], [4.542, 7.436, 11.79], [2.726, 2.323, 9.177], [9.453, 3.037, 5.284], [3.985, 9.291, 7.674], [4.941, 5.082, 6.304], [0.183, 7.382, 10.265], [10.035, 4.465, 7.533], [1.264, 8.725, 8.262], [8.048, 9.364, 7.798], [1.68, 3.224, 8.33], [7.469, 8.053, 8.597], [6.264, 9.269, 12.324], [3.556, 7.3, 9.384], [2.053, 8.932, 12.72], [6.226, 5.941, 5.788], [8.746, 0.332, 5.667], [5.185, 4.307, 9.218], [3.85, 6.435, 10.717], [8.416, 2.32, 7.441], [9.206, 0.636, 10.568], [4.099, 3.135, 9.383], [5.539, 1.998, 6.217], [4.389, 0.881, 5.947], [2.179, 1.839, 10.626], [0.257, 6.031, 12.574], [8.01, 1.372, 9.726], [3.386, 0.126, 6.988], [10.185, 10.069, 9.786], [0.426, 4.865, 9.99], [2.026, 5.938, 6.151], [8.528, 10.262, 11.76], [4.769, 9.049, 11.79], [6.69, 3.666, 9.202], [6.88, 1.986, 5.294], [7.811, 8.13, 5.529], [4.512, 8.522, 8.975], [0.859, 4.606, 8.447], [10.164, 1.701, 11.314], [1.168, 1.881, 11.903], [1.22, 8.806, 6.641], [0.788, 6.067, 11.024], [4.946, 5.271, 10.502], [9.922, 4.499, 5.904], [8.8, 5.603, 5.508], [1.813, 5.718, 7.752], [5.887, 7.891, 8.456], [8.179, 4.682, 15.096], [8.935, 8.924, 15.06], [8.374, 7.715, 12.545], [4.932, 5.23, 7.907], [3.539, 5.602, 5.685], [1.832, 9.053, 11.077], [1.544, 0.72, 13.044], [0.9, 5.006, 5.388], [4.689, 9.531, 10.242], [0.76, 8.84, 9.815], [7.729, 8.283, 10.162], [6.717, 3.884, 15.214], [4.967, 3.49, 5.993], [1.839, 7.519, 5.898], [0.488, 8.909, 13.374], [8.409, 1.913, 5.87], [7.998, 6.759, 7.745], [3.024, 1.074, 8.232], [6.221, 5.28, 20.19], [7.333, 3.53, 19.9], [5.181, 0.17, 17.406], [10.054, 0.028, 19.702], [1.3, 3.266, 12.7], [7.664, 1.781, 21.714], [0.949, 2.052, 17.952], [4.855, 1.778, 21.666], [10.053, 3.523, 19.698], [3.557, 0.028, 21.289], [2.651, 7.674, 13.532], [2.085, 0.027, 19.897], [7.335, 0.032, 19.9], [3.466, 0.993, 14.262], [0.97, 1.777, 20.179], [6.338, 5.414, 18.032], [0.971, 8.778, 20.182], [2.413, 8.779, 21.712], [2.412, 1.78, 21.705], [8.809, 3.528, 21.287], [0.971, 5.276, 20.18], [9.948, 2.617, 16.572], [1.749, 10.423, 15.531], [5.914, 1.862, 18.068], [6.222, 8.782, 20.188], [1.015, 3.81, 16.01], [1.568, 6.833, 17.082], [1.239, 8.652, 17.961], [4.805, 0.03, 19.706], [5.249, 7.044, 17.462], [9.661, 7.327, 13.959], [8.808, 0.03, 21.289], [7.666, 5.279, 21.716], [4.55, 3.973, 14.698], [10.107, 1.779, 21.658], [4.856, 5.279, 21.665], [2.084, 7.028, 19.898], [6.219, 1.781, 20.189], [7.246, 10.232, 16.733], [5.109, 6.072, 14.384], [3.558, 7.027, 21.29], [3.555, 3.528, 21.289], [1.498, 0.092, 17.504], [10.052, 7.027, 19.698], [4.855, 8.777, 21.662], [4.583, 3.922, 16.755], [2.412, 5.278, 21.711], [0.506, 6.526, 15.378], [8.272, 2.057, 17.507], [8.811, 7.028, 21.29], [7.665, 8.784, 21.716], [3.447, 7.066, 16.677], [2.646, 3.25, 17.297], [1.755, 5.133, 18.022], [4.804, 7.028, 19.705], [10.107, 5.276, 21.655], [4.804, 3.528, 19.707], [2.084, 3.53, 19.894], [10.107, 8.773, 21.658], [9.806, 1.796, 14.767], [4.639, 0.08, 15.515], [5.59, 8.826, 18.142], [4.642, 2.388, 13.503], [0.94, 4.572, 14.105], [9.984, 0.29, 16.792], [7.333, 7.031, 19.905], [10.39, 10.456, 14.726], [6.72, 3.548, 17.352], [7.884, 6.229, 14.699], [6.419, 7.806, 15.932], [2.902, 5.126, 14.24], [9.407, 4.331, 14.156], [3.253, 1.137, 17.636], [6.405, 6.768, 14.795], [8.421, 0.536, 17.242], [8.652, 4.338, 16.632], [7.52, 8.977, 15.905], [3.625, 9.804, 12.725], [3.014, 2.594, 15.381], [3.584, 6.539, 14.024]]}, "structure_after_r2SCAN": {"cell_angstrom": [10.5, 10.5, 27.0], "elements": "Si O Si Si Si O O O O Si O O Si O O O O O Si O O Si O O Si Si O Si O Si O O O O Si O O Si O Si O O O Si Si O Si Si Si O Si O O O Si O O O O O O O O Si O O O O O Si O O Hf O Hf O O O O O O Hf O O O Hf Hf O Hf O O Hf Hf Hf O O Hf O Hf O O Hf Hf Hf O Hf O O O Hf O O Hf Hf Hf O O O O O O Hf O O Hf O O O O O O O O O O Hf O O Hf Hf O O O O O Be Be O Be O O Be", "tags": "00001001110001000001110011011001110110111000011011000011100110111100100022121212221221212222211121112112212222112212212112211122222111111211111111111111", "positions_angstrom": [[8.664, 9.329, 6.278], [10.185, 8.838, 6.217], [7.684, 6.596, 6.131], [7.259, 2.282, 8.557], [7.688, 8.908, 11.659], [2.057, 10.131, 6.199], [5.978, 1.662, 7.763], [2.393, 5.951, 11.161], [4.524, 7.483, 11.762], [2.741, 2.333, 9.16], [9.453, 3.037, 5.284], [3.985, 9.291, 7.674], [4.941, 5.082, 6.304], [0.152, 7.401, 10.217], [10.035, 4.465, 7.533], [1.264, 8.725, 8.262], [8.048, 9.364, 7.798], [1.68, 3.224, 8.33], [7.469, 8.053, 8.597], [6.238, 9.336, 12.289], [3.55, 7.306, 9.366], [2.005, 9.001, 12.655], [6.226, 5.941, 5.788], [8.746, 0.332, 5.667], [5.192, 4.319, 9.223], [3.841, 6.457, 10.707], [8.416, 2.32, 7.441], [9.179, 0.647, 10.535], [4.111, 3.144, 9.371], [5.539, 1.998, 6.217], [4.389, 0.881, 5.947], [2.183, 1.842, 10.588], [0.234, 6.102, 12.511], [7.954, 1.343, 9.715], [3.386, 0.126, 6.988], [10.148, 10.082, 9.749], [0.409, 4.878, 9.976], [2.026, 5.938, 6.151], [8.544, 10.288, 11.766], [4.744, 9.097, 11.759], [6.698, 3.675, 9.192], [6.88, 1.986, 5.294], [7.811, 8.13, 5.529], [4.512, 8.522, 8.975], [0.859, 4.606, 8.447], [10.126, 1.769, 11.195], [1.119, 1.936, 11.807], [1.22, 8.806, 6.641], [0.775, 6.102, 10.979], [4.943, 5.293, 10.498], [9.922, 4.499, 5.904], [8.8, 5.603, 5.508], [1.813, 5.718, 7.752], [5.887, 7.891, 8.456], [8.111, 4.743, 14.923], [8.873, 9.016, 14.908], [8.299, 7.71, 12.476], [4.932, 5.23, 7.907], [3.539, 5.602, 5.685], [1.816, 9.086, 11.009], [1.462, 0.758, 12.922], [0.9, 5.006, 5.388], [4.685, 9.562, 10.208], [0.728, 8.861, 9.789], [7.719, 8.35, 10.142], [6.658, 3.94, 15.031], [4.967, 3.49, 5.993], [1.839, 7.519, 5.898], [0.428, 8.957, 13.258], [8.409, 1.913, 5.87], [7.998, 6.759, 7.745], [3.024, 1.074, 8.232], [6.111, 5.383, 19.964], [7.222, 3.634, 19.674], [5.129, 0.261, 17.201], [9.944, 0.131, 19.476], [1.269, 3.326, 12.58], [7.553, 1.884, 21.488], [0.875, 2.145, 17.762], [4.744, 1.881, 21.44], [9.943, 3.626, 19.472], [3.446, 0.131, 21.063], [2.612, 7.78, 13.5], [1.974, 0.13, 19.671], [7.224, 0.136, 19.674], [3.399, 1.104, 14.091], [0.859, 1.88, 19.953], [6.252, 5.523, 17.812], [0.861, 8.881, 19.956], [2.302, 8.882, 21.486], [2.302, 1.883, 21.479], [8.698, 3.631, 21.061], [0.861, 5.38, 19.954], [9.864, 2.695, 16.408], [1.673, 10.505, 15.355], [5.823, 1.964, 17.849], [6.112, 8.885, 19.962], [0.933, 3.882, 15.871], [1.506, 6.946, 16.94], [1.156, 8.769, 17.768], [4.695, 0.134, 19.48], [5.176, 7.142, 17.218], [9.609, 7.377, 13.886], [8.698, 0.133, 21.063], [7.555, 5.382, 21.49], [4.488, 4.056, 14.529], [9.996, 1.882, 21.432], [4.745, 5.382, 21.439], [1.973, 7.131, 19.672], [6.108, 1.884, 19.963], [7.183, 10.337, 16.555], [5.054, 6.169, 14.313], [3.447, 7.13, 21.064], [3.444, 3.631, 21.063], [1.428, 0.198, 17.312], [9.941, 7.13, 19.472], [4.745, 8.88, 21.436], [4.514, 4.004, 16.577], [2.302, 5.381, 21.485], [0.437, 6.584, 15.278], [8.196, 2.141, 17.348], [8.701, 7.131, 21.064], [7.555, 8.887, 21.49], [3.364, 7.176, 16.456], [2.587, 3.345, 17.132], [1.72, 5.232, 17.828], [4.694, 7.131, 19.479], [9.996, 5.379, 21.429], [4.694, 3.631, 19.481], [1.974, 3.633, 19.668], [9.997, 8.876, 21.432], [9.75, 1.898, 14.583], [4.583, 0.197, 15.319], [5.49, 8.913, 17.922], [4.576, 2.479, 13.32], [0.898, 4.622, 13.992], [9.908, 0.394, 16.608], [7.223, 7.134, 19.68], [10.309, 10.55, 14.552], [6.653, 3.648, 17.183], [7.824, 6.302, 14.6], [6.365, 7.948, 15.727], [2.843, 5.225, 14.108], [9.35, 4.427, 13.986], [3.179, 1.24, 17.425], [6.368, 6.87, 14.639], [8.353, 0.626, 17.091], [8.582, 4.416, 16.462], [7.462, 9.091, 15.719], [3.58, 9.874, 12.634], [2.933, 2.706, 15.191], [3.524, 6.646, 14.014]]}, "run_times": ["melt and quench of 2 cells with the learned potential PET-MAD, 64 runs (152 atoms): 2,042 to 4,110 s each on 4 vCPUs (AMD EPYC, Intel Xeon).", "r²SCAN relaxation, 128 runs (152 atoms): 95 to 919 s each on 16 vCPUs (AMD EPYC, Intel Xeon).", "HSE06 single point, 4 runs (152 atoms): 384 to 696 s each on 16 vCPUs (AMD EPYC, Intel Xeon)."]}